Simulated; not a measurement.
{"formula": "Zr2PdAu3Al2", "space_group": "P3m1", "property": "relaxed structure and formation energy", "method": {"name": "r²SCAN", "program": "our DFT code", "known_error": "On alloys and other crystals with few anions or none in our tests, it missed measured formation enthalpies by 0.05 eV per atom and volumes by 1.5% on average. Its competing phases and elements may have used any of our builds. Put on one zero, their energies agreed within 0.13 meV per atom in nine of ten, but about one magnetic run in fifty ended in another state."}, "notes": ["A learned potential took the relaxation's first steps, and DFT finished it. No distortion of lower symmetry was looked for, except any that an order of spins or orbitals brings, so the crystal may be unstable against one.", "The values with spin–orbit coupling rest on a further run, with no atom moved. All the others leave it out. In our tests on six compounds, our DFT code and VASP differed by 0.01 eV per atom on average in the coupling's effect on the formation energy.", "The hull is built from a list of measured and predicted phases of these elements, in the same method. Most of those were relaxed by a learned potential and then loosely by DFT, which in a few left the potential's cell as it was.", "In our tests the cohesive energies of 22 transition metals missed by 0.4 eV per atom on average, and a compound carries its elements' errors in proportion.", "The states at the Fermi level are averaged over about 0.1 eV.", "A label such as Zr1 counts that element's sites, in the structure's order.", "The formation energy is relative to ω-Zr (lower in r²SCAN than its usual form), fcc Pd (ferromagnetic in r²SCAN, unlike the real metal; the moments lower that metal by about 10 meV per Pd atom), fcc Au and fcc Al.", "Our list of phases has no other structure of this formula, so none was compared."], "values": {"formation_energy_eV_per_atom": -0.68, "energy_above_hull_meV_per_atom": 49, "cohesive_energy_eV_per_atom": 4.8, "band_gap_eV": 0.0, "states_at_fermi_level_per_eV_per_atom": 0.49, "unenhanced_sommerfeld_coefficient_mJ_per_K2_per_mol_of_atoms": 1.15, "density_g_per_cm3": 10.71, "volume_Å3_per_atom": 18.1, "magnetic_order": "none", "formation_energy_with_spin_orbit_eV_per_atom": -0.712, "band_gap_with_spin_orbit_eV": 0.0, "states_at_fermi_level_with_spin_orbit_per_eV_per_atom": 0.49, "dimensions_of_bonding": 3, "is_polar": true, "nearest_neighbours_Å": {"Pd–Al": 2.6, "Au–Al": 2.67, "Zr–Pd": 2.82, "Zr–Au": 2.83}, "neighbours": {"Zr1": "1 Pd at 2.82 Å, 7 Au (3 at 2.89, 3 at 2.92 and 1 at 2.99 Å) and 6 Al (3 at 3.36 and 3 at 3.42 Å)", "Zr2": "5 Au (1 at 2.83, 3 at 2.88 and 1 at 2.97 Å), 3 Pd at 2.93 Å and 6 Al (3 at 3.23 and 3 at 3.33 Å)", "Pd": "3 Al at 2.60 Å, 4 Au (1 at 2.81 and 3 at 2.89 Å) and 4 Zr (1 at 2.82 and 3 at 2.93 Å)", "Au1": "3 Al at 2.67 Å, 1 Pd at 2.81 Å, 4 Zr (3 at 2.88 and 1 at 2.99 Å) and 3 Au at 3.01 Å", "Au2": "3 Al at 2.68 Å, 1 Au at 2.82 Å, 4 Zr (1 at 2.83 and 3 at 2.92 Å) and 3 Pd at 2.89 Å", "Au3": "3 Al at 2.67 Å, 4 Au (1 at 2.82 and 3 at 3.01 Å) and 4 Zr (3 at 2.89 and 1 at 2.97 Å)", "Al1": "3 Pd at 2.60 Å, 3 Au at 2.68 Å and 6 Zr (3 at 3.23 and 3 at 3.42 Å)", "Al2": "6 Au at 2.67 Å and 6 Zr (3 at 3.33 and 3 at 3.36 Å)"}, "lowest_mixture_of_other_formulas": [{"formula": "ZrAu2", "space_group": "I4/mmm", "share_of_atoms": 0.375, "formation_energy_eV_per_atom": -0.637, "structure_is_from": "the Materials Project"}, {"formula": "ZrAuAl", "space_group": "Pnma", "share_of_atoms": 0.375, "formation_energy_eV_per_atom": -0.689, "structure_is_from": "Alexandria"}, {"formula": "PdAl", "space_group": "P2_13", "share_of_atoms": 0.25, "formation_energy_eV_per_atom": -0.926, "structure_is_from": "the Materials Project"}], "energy_above_that_mixture_meV_per_atom": 49}, "structure": {"cell": {"a": 4.405, "c": 8.62}, "sites": [["Zr", "1a", 0, 0, 0], ["Zr", "1b", "1/3", "2/3", 0.4962], ["Pd", "1a", 0, 0, 0.3269], ["Au", "1a", 0, 0, 0.6533], ["Au", "1b", "1/3", "2/3", 0.1674], ["Au", "1b", "1/3", "2/3", 0.8403], ["Al", "1c", "2/3", "1/3", 0.2647], ["Al", "1c", "2/3", "1/3", 0.7461]], "relaxed_in": "r²SCAN", "before_relaxation": {"source": "a calculated one from the Open Quantum Materials Database", "space_group": "P3m1", "cell": {"a": 4.442, "c": 8.686}, "sites": [["Zr", "1a", 0, 0, 0], ["Zr", "1b", "1/3", "2/3", 0.4958], ["Pd", "1a", 0, 0, 0.3275], ["Au", "1a", 0, 0, 0.6532], ["Au", "1b", "1/3", "2/3", 0.1671], ["Au", "1b", "1/3", "2/3", 0.84], ["Al", "1c", "2/3", "1/3", 0.2598], ["Al", "1c", "2/3", "1/3", 0.7505]]}}, "notes_on_the_results": {"notes": ["No lower state came from starting with parallel or opposed spins."]}, "run_times": {"relaxation_and_ground_state": ["The learned potential PET-MAD, first guess at the structure, which DFT may not use (8 atoms): 13 s on 4 vCPUs (AMD EPYC).", "Our DFT code, r²SCAN single point, 10 runs: from 10 s (8 atoms, 243 k-points, light settings) to 34 s (16 atoms, 128 k-points, spin-polarised, light settings) on 4 vCPUs (AMD EPYC), summing to 3.1 min.", "Our DFT code, r²SCAN single point, 2 runs (16 atoms, 128 k-points, spin-polarised, light settings): 23 to 26 s each on 16 vCPUs (AMD EPYC).", "Our DFT code, r²SCAN relaxation (8 atoms, 375 k-points, 5 steps): 8 s on 16 vCPUs (AMD EPYC).", "Our DFT code, r²SCAN single point with band energies (8 atoms, 375 k-points, bands at 208 k-points): 14 s on 16 vCPUs (AMD EPYC).", "Our DFT code, r²SCAN single point with density of states (8 atoms, 196 k-points, 1,568-point k-mesh for the density of states): 31 s on 4 vCPUs (AMD EPYC).", "Our DFT code, r²SCAN+SOC single point with density of states (8 atoms, 196 k-points, 1,568-point k-mesh for the density of states): 31 s on 16 vCPUs (AMD EPYC).", "Together these used 43 vCPU-minutes."]}}